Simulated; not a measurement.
{"formula": "KZnGaF6", "space_group": "Imma", "property": "spin–orbit splittings at the band edges", "method": {"name": "r²SCAN with spin–orbit coupling", "program": "dft", "known_error": "In our tests on 11 semiconductors with no atom heavier than tellurium, r²SCAN's split-off energies were typically 5% under the measured ones (in Carrier and Wei, arXiv:cond-mat/0403409), while its gaps are usually too narrow, and its spin splittings have had only one test against measurement (Sakano et al., arXiv:1205.3005)."}, "notes": ["The bands, and so the gap, were made self-consistent with spin–orbit coupling, with no atom moved.", "The crystal has an inversion, which with time reversal keeps every level twofold, so no band's spins are split.", "The remaining notes are on the crystal's structure and ground state.", "The gap of a halide in r²SCAN is typically 25 to 35% too narrow, by our tests."], "structure": {"cell": {"a": 7.083, "b": 7.294, "c": 10.282}, "sites": [["K", "4e", 0, 0.25, 0.5972], ["Zn", "4c", 0.25, 0.25, 0.25], ["Ga", "4a", 0, 0, 0], ["F", "4e", 0, 0.25, 0.332], ["F", "4e", 0, 0.25, 0.9442], ["F", "16j", 0.1908, 0.0424, 0.1222]], "relaxed_in": "r²SCAN", "starting_structure": "a calculated one from the Alexandria database"}, "values": {"r²SCAN_gap_without_the_coupling_eV": 4.66, "r²SCAN_gap_with_the_coupling_eV": 4.65, "valence_top_at": "Γ", "conduction_bottom_at": "Γ", "valence_spin_splitting_meV": 0, "valence_spin_splitting_coefficient_α_eV_Å": 0, "conduction_spin_splitting_meV": 0, "conduction_spin_splitting_coefficient_α_eV_Å": 0}, "ground_state": {"method": "r²SCAN", "program": "dft", "energy_above_hull_meV_per_atom": 22, "magnetic_order": "none"}, "notes_on_the_results": {"notes": ["Without the coupling, neither edge is a threefold level that lies clear of the other bands, so no split-off energy is given."]}, "run_times": {"this_property": ["r²SCAN+SOC single point with band energies (18 atoms, 48 k-points, with a search for the band edges over many further k-points): 20 s on 16 vCPUs (Intel Xeon)."]}}